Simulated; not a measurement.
{"title": "Diffusion of In through Ti₂N, by Ti vacancies", "series": ["Guests in Ti₂N, on the Ti site", "In in conducting nitrides, on a metal's site"], "method": "Plane-wave PAW DFT in our DFT code, in a neutral periodic cell of the ideal crystal, of fixed size, at 0 K, with no zero-point energy or spin–orbit coupling. The learned potential PET-MAD-S 1.6 proposed starting structures, and gives none of the values. r²SCAN relaxed them with quicker settings: a 2×2×2 k-mesh, a smearing of 0.2 eV, coarser grids, larger cores for a host's late metals, and plane waves that fade out around 390 eV. r²SCAN's energies are single points at those structures, on a 6×6×6 mesh (interpolated from a coarser one) with that cutoff at 510 eV and a search for lower electronic and magnetic states, and are extrapolated from a smearing of 0.1 eV to none. PBEsol, RPBE and optB86b-vdW gave single points on the coarse mesh, with spin only where r²SCAN has moments and with those structures stretched to each one's own lattice, and take r²SCAN's correction for the mesh.", "search": "The potential found 28 forms and tried 117 paths between them. r²SCAN then made 24 relaxations, screened the saddles that could matter by single points, and made 16 climbing-image elastic bands, from bent starts. No saddle's vibrations were calculated. The search allows one vacancy, within 5.2 Å of the guest, and at most one host atom on a wrong site, so it leaves out clusters of vacancies. This is diffusion through the perfect lattice, while in a real film grain boundaries are often much faster.", "definitions": "The migration barrier is the highest saddle of the lowest path found on which the guest can travel without end, over the defect's lowest form. The pair has to travel as a whole, so the vacancy must also get round the guest, or leave it and come back. A binding energy is positive where the two attract. The activation energies are the highest saddle over the lone guest on its site, with and without the cost of making the vacancy, and hold at low temperature while few guests are paired. But where a vacancy costs less than the binding energy, most guests on these sites are paired in equilibrium, so the one with equilibrium vacancies counts from the pair, and equals the migration barrier. Clusters aren't allowed for. A guest that prefers another sort of site has to pay that difference too. A removed host atom goes to a reservoir at either of two limits. Each is where the host meets that pure element (hexagonal close-packed Ti; N₂ gas) or, if that comes first, where the other element's vacancies cost nothing. Each method has its own limits, which are named as in r²SCAN. These are outer bounds, which ignore antisites, the host's other compounds and any that the guest would form. A relaxation volume is by how much the defect would swell the crystal at a fixed shape (which the bulk modulus also assumes), and directions are on the conventional cell's three axes.", "known_errors": "Against measurements, the main method's activation energies with equilibrium vacancies, taken at a pure element's chemical potential or midway between the two and not at these records' narrower limits, were 51% off on average (2.25 eV, and at worst 101% too high, for Mo in MoSi₂) for 10 cases in TiC, ZrC, NbC, NiAl, MoSi₂, TiSi₂, CoSi₂ and TiN, and 9 were too high. That misses our mark for the values. The other functionals erred alike. The cell's size and the search's limits explain a part. The rest, which wasn't tested, is probably that real samples are off stoichiometry, and diffuse by clusters of defects or along boundaries. So diffusion in a real film may be many decades faster. The barrier wasn't checked apart from the other terms. In tests, a final mesh 1.6 times as dense moved 9 barriers by 0.01 eV on average (0.4% of their size, and 0.03 eV at most), and 21 vacancies' formation energies by 0.03 eV on average (1.4% of their size, and 0.13 eV at most). Cells of twice the size moved 14 barriers by 0.09 eV on average (3.0% of their size, and 0.39 eV at most), and 12 vacancies' formation energies by 0.07 eV on average (2.3% of their size, and 0.29 eV at most). VASP in our DFT code's place moved 7 barriers by 0.01 eV on average (0.3% of their size, and 0.02 eV at most), and 4 vacancies' formation energies by 0.01 eV on average (0.3% of their size, and 0.02 eV at most). The search can miss a lower path or form. Of 53 routes that a test searched again, twice as hard and with other potentials, 4 ended with a saddle or a resting form over 0.1 eV lower, and 2 with one that much higher, by up to 23% of the barrier. Binding energies are less sure in proportion. The denser mesh moved 7 of them by 0.03 eV on average (9% of their size, and 0.06 eV at most), and the larger cells moved 10 by 0.04 eV (10%, and 0.14 eV at most).", "doubts": ["Some of these results are doubtful; see the notes after them."], "host": {"name": "Ti₂N", "structure": "anti-rutile", "space_group": "P4_2/mnm (136)", "r²SCAN lattice constants, Å": [4.935, 4.935, 3.023], "r²SCAN bulk modulus, GPa": 217, "supercell": "96 sites, at least 11.57 Å from their images", "formation energy, eV per atom": {"r²SCAN": -1.47, "PBEsol": -1.47, "RPBE": -1.18, "optB86b-vdW": -1.45}, "r²SCAN chemical potentials, in eV from the pure elements'": {"Ti-rich": {"Ti": 0.0, "N": -4.4}, "N-rich": {"Ti": -2.2, "N": 0.0}}}, "values": {"migration barrier, eV": {"r²SCAN": 2.45, "PBEsol": 2.47, "RPBE": 2.32, "optB86b-vdW": 2.35}, "vacancy's formation energy, eV": {"against pure Ti": {"r²SCAN": 3.86, "PBEsol": 4.1, "RPBE": 3.46, "optB86b-vdW": 3.94}, "Ti-rich": {"r²SCAN": 3.86, "PBEsol": 4.1, "RPBE": 3.46, "optB86b-vdW": 3.94}, "N-rich": {"r²SCAN": 1.66, "PBEsol": 1.89, "RPBE": 1.69, "optB86b-vdW": 1.76}}, "activation energy with equilibrium vacancies, eV": {"Ti-rich": {"r²SCAN": 5.19, "PBEsol": 5.44, "RPBE": 4.7, "optB86b-vdW": 5.1}, "N-rich": {"r²SCAN": 2.99, "PBEsol": 3.23, "RPBE": 2.93, "optB86b-vdW": 2.93}}, "binding energy of the lowest pair, eV": {"r²SCAN": 1.13, "PBEsol": 1.12, "RPBE": 1.08, "optB86b-vdW": 1.19}, "activation energy at a fixed concentration of vacancies, eV": {"r²SCAN": 1.33, "PBEsol": 1.35, "RPBE": 1.24, "optB86b-vdW": 1.16}, "r²SCAN binding energy of a pair 5.13 Å apart, partly with the quicker settings, eV": 0.17, "the path's highest hop that moves the guest": {"note": "Only converged hops that the travel needs count here, and not any that merely lead to its start, so the printed path can have a higher one.", "in which": "the guest moves 2.57 Å", "its top over the lowest pair, eV": {"r²SCAN": 0.8, "PBEsol": 0.71, "RPBE": 0.69, "optB86b-vdW": 0.67}}, "directions": "That barrier is for travel along [0 0 1] or any equivalent. A vacancy that goes further than 5.2 Å from the guest wasn't tried, and might open more directions at that barrier.", "migration barrier in all three dimensions (an upper bound), eV": {"r²SCAN": 3.05, "PBEsol": 3.08, "RPBE": 2.86, "optB86b-vdW": 2.97}, "agreement": "r²SCAN, PBEsol, RPBE and optB86b-vdW put the migration barrier from 2.32 to 2.47 eV, a spread of 6% of r²SCAN's value."}, "rates": {"about": "Each is log₁₀ of a rate in s⁻¹, as ν exp(−E/kT) with that functional's energy. ν is 4.7 THz, the frequency in a sine-shaped well of the limiting hop's r²SCAN height, length and mass. That leaves out the entropy and the number of equivalent hops, which can add two or more decades, and an error of 0.1 eV is 0.75 decades at 400 °C.", "one pair's passages over the highest saddle": {"100 °C": {"r²SCAN": -20.5, "PBEsol": -20.7, "RPBE": -18.6, "optB86b-vdW": -19.1}, "400 °C": {"r²SCAN": -5.7, "PBEsol": -5.8, "RPBE": -4.7, "optB86b-vdW": -4.9}, "800 °C": {"r²SCAN": 1.2, "PBEsol": 1.1, "RPBE": 1.8, "optB86b-vdW": 1.6}}}, "the lowest form, in r²SCAN": {"form": "The guest is on a site of Ti, 0.19 Å from its centre. Empty or shared sites: N (2.0 Å from the guest), N (2.0 Å from the guest), Ti (2.7 Å from the guest). An atom of N (3.3 Å from the guest) lies off the sites, 2.03 Å from an atom of Ti. An atom of N (3.8 Å from the guest) lies off the sites, 1.9 Å from an atom of Ti.", "guest's nearest atoms' distances, Å": {"N": [2.33], "Ti": [2.85, 2.87, 2.9, 2.92]}, "guest's moment, μB": 0.0, "relaxation volume, Å³": 2.0, "atoms around the guest (x y z from it, Å)": "N -1.59 -1.70 0.00; Ti -0.35 2.43 -1.45; Ti -0.38 2.44 1.46; Ti 2.32 -0.78 1.55; Ti 2.34 -0.70 -1.60; Ti -0.49 -2.59 -1.49; Ti -0.50 -2.61 1.49; Ti -2.59 -0.68 1.50; Ti -2.60 -0.69 -1.50; Ti -0.12 -0.12 3.08; Ti -0.12 -0.12 -3.09; N 0.93 3.20 0.04; Ti -2.98 1.79 0.00"}, "the highest saddle, in r²SCAN": {"on a hop in which": "an atom of Ti moves 3.07 Å", "guest's nearest atoms' distances, Å": {"N": [2.54, 2.66], "Ti": [2.66, 2.68, 2.75, 2.91, 2.93, 2.95, 2.97, 2.98, 3.01, 3.02]}, "guest's moment, μB": 0.0, "relaxation volume, Å³": 4.3, "atoms around the guest (x y z from it, Å)": "N 1.01 1.88 1.39; N 1.11 1.84 -1.56; Ti -0.61 -2.06 1.57; Ti -0.61 -2.05 -1.61; Ti -0.39 2.68 -0.42; Ti -2.43 0.33 -1.57; Ti -2.49 0.27 1.53; Ti 0.03 0.73 2.85; Ti 2.54 0.32 1.49; Ti 2.01 -2.20 -0.03; Ti 2.56 0.32 -1.55; Ti 0.06 0.69 -2.94; N -1.43 -0.76 3.00; N -1.45 -3.12 -0.02; N -1.43 -0.76 -3.05; Ti 2.14 2.73 -0.01"}, "path": {"about": "Energies here are r²SCAN's with the quicker settings, over form A, which is the lowest with the final ones. These hops can be repeated without end, and each round advances the guest by 3.02 Å along [0 0 1] on average.", "forms": {"A": {"energy, eV": 0.0, "form": "The guest is on a site of Ti, 0.19 Å from its centre. Empty or shared sites: N (2.0 Å from the guest), N (2.0 Å from the guest), Ti (2.7 Å from the guest). An atom of N (3.3 Å from the guest) lies off the sites, 2.03 Å from an atom of Ti. An atom of N (3.8 Å from the guest) lies off the sites, 1.9 Å from an atom of Ti."}, "B": {"energy, eV": 0.0, "form": "The guest is on a site of Ti, 0.56 Å from its centre. Empty or shared sites: N (1.7 Å from the guest), Ti (2.4 Å from the guest). An atom of N (3.6 Å from the guest) lies off the sites, 1.9 Å from an atom of Ti."}, "C": {"energy, eV": 0.71, "form": "The guest is on a site of Ti, 0.46 Å from its centre. Empty site: Ti (2.5 Å from the guest)."}, "D": {"energy, eV": 0.72, "form": "The guest is on a site of Ti, 0.39 Å from its centre. Empty site: Ti (2.6 Å from the guest)."}, "E": {"energy, eV": 0.31, "form": "The guest is on a site of Ti, 0.32 Å from its centre. Empty or shared sites: N (1.8 Å from the guest), Ti (2.7 Å from the guest). An atom of N (3.6 Å from the guest) lies off the sites, 2.01 Å from an atom of Ti."}, "F": {"energy, eV": 0.15, "form": "The guest is on a site of Ti, 0.31 Å from its centre. Empty or shared sites: N (1.8 Å from the guest), N (2.2 Å from the guest), Ti (3.1 Å from the guest). An atom of N (3.8 Å from the guest) lies off the sites, 1.95 Å from an atom of Ti. An atom of N (4.0 Å from the guest) lies off the sites, 2.03 Å from an atom of Ti."}, "G": {"energy, eV": 0.37, "form": "The guest is on a site of Ti, 0.38 Å from its centre. Empty or shared sites: N (1.7 Å from the guest), Ti (3.1 Å from the guest). An atom of N (3.7 Å from the guest) lies off the sites, 1.94 Å from an atom of Ti."}, "H": {"energy, eV": 0.18, "form": "The guest is on a site of Ti, 0.27 Å from its centre. Empty or shared sites: N (1.9 Å from the guest), Ti (2.8 Å from the guest). An atom of N (3.7 Å from the guest) lies off the sites, 1.93 Å from an atom of Ti."}}, "hops": [{"from": "B", "to": "C", "in which": "an atom of N moves 2.29 Å", "top, eV": 1.88}, {"from": "C", "to": "D", "in which": "the guest moves 2.22 Å", "top, eV": 0.86}, {"from": "D", "to": "E", "in which": "an atom of N moves 2.24 Å", "top, eV": 1.7}, {"from": "E", "to": "F", "in which": "an atom of N moves 2.24 Å", "top, eV": 2.34}, {"from": "F", "to": "G", "in which": "an atom of N moves 2.27 Å", "top, eV": 1.67}, {"from": "G", "to": "G", "in which": "an atom of Ti moves 3.07 Å", "top, eV": 2.41}, {"from": "G", "to": "F", "in which": "an atom of N moves 2.27 Å", "top, eV": 1.67}, {"from": "F", "to": "E", "in which": "an atom of N moves 2.24 Å", "top, eV": 2.34}, {"from": "E", "to": "H", "in which": "an atom of Ti moves 3.03 Å", "top, eV": 2.34}, {"from": "H", "to": "H", "in which": "the guest moves 2.57 Å", "top, eV": 0.8}, {"from": "H", "to": "E", "in which": "an atom of Ti moves 3.03 Å", "top, eV": 2.34}, {"from": "E", "to": "D", "in which": "an atom of N moves 2.24 Å", "top, eV": 1.7}, {"from": "D", "to": "C", "in which": "the guest moves 2.22 Å", "top, eV": 0.86}, {"from": "C", "to": "B", "in which": "an atom of N moves 2.29 Å", "top, eV": 1.88}]}, "notes_on_the_results": {"doubts": ["The host's atoms are arranged otherwise in the lowest pair than round the lone vacancy. The other methods take r²SCAN's choice for each, which may itself make their binding energies differ."]}, "run_times": ["r²SCAN relaxation of the perfect supercell, in our DFT code (96 atoms): 59 s on 16 vCPUs (AMD EPYC).", "r²SCAN single points at the full cutoff, on the fine mesh with a search for lower electronic states, and on the coarse mesh, in our DFT code, 2 runs (95 to 96 atoms): 547 to 1,086 s each on 16 vCPUs (AMD EPYC, Intel Xeon).", "single points in PBEsol, RPBE, optB86b-vdW, in our DFT code, 2 runs (95 to 96 atoms): 85 to 91 s each on 8 vCPUs (AMD EPYC).", "relaxations of a reference crystal or molecule in each functional, in our DFT code, 8 runs (2 to 6 atoms): 7 to 43 s each on 8 vCPUs (AMD EPYC).", "a search for forms and paths with the learned potential PET-MAD-S 1.6, which only proposes structures (95 atoms): 1,361 s on 8 vCPUs (AMD EPYC).", "a stretch of the search for the lowest path, which is many r²SCAN relaxations and elastic bands, in our DFT code (95 atoms): 243 s on one H100.", "r²SCAN single points at the full cutoff, on the fine mesh with a search for lower electronic states, and on the coarse mesh, in our DFT code, 9 runs (95 to 96 atoms): 32 to 49 s each on one H100.", "single points in PBEsol, RPBE, optB86b-vdW, in our DFT code, 2 runs (95 to 96 atoms): 13 to 59 s each on one H100.", "a search for single sites' forms with the learned potential PET-MAD-S 1.6, which only proposes structures, 2 runs (95 to 96 atoms): 76 to 418 s each on 4 vCPUs (AMD EPYC, Intel Xeon).", "r²SCAN relaxations of one site, in our DFT code, 2 runs (95 to 96 atoms): 65 to 261 s each on 8 vCPUs (AMD EPYC)."]}